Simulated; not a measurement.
{"formula": "SrCu6Al6", "space_group": "Immm", "property": "relaxed structure and formation energy", "method": {"name": "r²SCAN", "program": "dft", "known_error": "On alloys and other crystals with few anions or none in our tests, it missed measured formation enthalpies by 0.05 eV per atom and volumes by 1.5% on average. Its competing phases and elements may have used any of our builds. Put on one zero, their energies agreed within 0.13 meV per atom in nine of ten, but about one magnetic run in fifty ended in another state."}, "notes": ["A learned potential took the relaxation's first steps, and DFT finished it. No distortion of lower symmetry was looked for, except any that an order of spins or orbitals brings, so the crystal may be unstable against one.", "The hull is built from a list of measured and predicted phases of these elements, in the same method. Most of those were relaxed by a learned potential and then loosely by DFT, which in a few left the potential's cell as it was.", "In our tests the cohesive energies of 22 transition metals missed by 0.4 eV per atom on average, and a compound carries its elements' errors in proportion.", "The states at the Fermi level are averaged over about 0.1 eV.", "A label such as Cu1 counts that element's sites, in the structure's order.", "The formation energy is relative to fcc Sr (ferromagnetic in r²SCAN, unlike the real metal; the moments lower that metal by about 8 meV per Sr atom), fcc Cu and fcc Al.", "Our list of phases has no other structure of this formula, so none was compared."], "values": {"formation_energy_eV_per_atom": -0.266, "energy_above_hull_meV_per_atom": 78, "cohesive_energy_eV_per_atom": 3.86, "band_gap_eV": 0.0, "states_at_fermi_level_per_eV_per_atom": 0.28, "unenhanced_sommerfeld_coefficient_mJ_per_K2_per_mol_of_atoms": 0.65, "density_g_per_cm3": 5.44, "volume_Å3_per_atom": 14.82, "magnetic_order": "none", "dimensions_of_bonding": 3, "is_polar": false, "nearest_neighbours_Å": {"Cu–Cu": 2.51, "Cu–Al": 2.53, "Al–Al": 2.6, "Sr–Al": 3.03}, "neighbours": {"Sr": "8 Al (2 at 3.03, 2 at 3.11 and 4 at 3.14 Å) and 12 Cu (4 at 3.24 and 8 at 3.34 Å)", "Cu1": "4 Cu at 2.54 Å, 6 Al (2 at 2.63, 2 at 2.69 and 2 at 2.79 Å) and 2 Sr at 3.24 Å [distorted icosahedron]", "Cu2": "4 Cu (2 at 2.51 and 2 at 2.54 Å), 6 Al (2 at 2.53, 2 at 2.67 and 2 at 2.68 Å) and 2 Sr at 3.34 Å [icosahedron]", "Al1": "7 Al (1 at 2.62, 2 at 2.85 and 4 at 3.12 Å), 6 Cu (4 at 2.68 and 2 at 2.69 Å) and 1 Sr at 3.03 Å", "Al2": "7 Al (1 at 2.60, 2 at 2.80 and 4 at 3.12 Å), 6 Cu (2 at 2.63 and 4 at 2.67 Å) and 1 Sr at 3.11 Å", "Al3": "6 Cu (4 at 2.53 and 2 at 2.79 Å), 4 Al (2 at 2.80 and 2 at 2.85 Å) and 2 Sr at 3.14 Å [distorted icosahedron]"}, "lowest_mixture_of_other_formulas": [{"formula": "SrCu7Al6", "space_group": "Cmcm", "share_of_atoms": 0.838, "formation_energy_eV_per_atom": -0.351, "structure_is_by_analogy": true}, {"formula": "SrCu2Al5", "space_group": "Immm", "share_of_atoms": 0.137, "formation_energy_eV_per_atom": -0.324, "structure_is_from": "Alexandria"}, {"formula": "CuAl2", "space_group": "Fm-3m", "share_of_atoms": 0.026, "formation_energy_eV_per_atom": -0.211, "structure_is_from": "the Materials Project"}], "energy_above_that_mixture_meV_per_atom": 78}, "structure": {"cell": {"a": 5.02, "b": 8.691, "c": 8.831}, "sites": [["Sr", "2a", 0, 0, 0], ["Cu", "4h", 0, 0.2636, 0.5], ["Cu", "8k", 0.25, 0.25, 0.25], ["Al", "4g", 0, 0.3491, 0], ["Al", "4i", 0, 0, 0.3525], ["Al", "4j", 0.5, 0, 0.2129]], "relaxed_in": "r²SCAN", "before_relaxation": {"source": "a calculated one from the Alexandria database", "space_group": "Immm", "cell": {"a": 5.109, "b": 8.734, "c": 8.886}, "sites": [["Sr", "2a", 0, 0, 0], ["Cu", "4h", 0, 0.2649, 0.5], ["Cu", "8k", 0.25, 0.25, 0.25], ["Al", "4g", 0, 0.3493, 0], ["Al", "4i", 0, 0, 0.3524], ["Al", "4j", 0.5, 0, 0.2115]]}}, "notes_on_the_results": {"notes": ["The relaxed crystal is itself among the listed phases, one from Alexandria.", "No lower state came from starting with parallel spins."]}, "run_times": {"relaxation_and_ground_state": ["The learned potential PET-MAD, first guess at the structure, which DFT may not use (13 atoms): 9 s on 4 vCPUs (AMD EPYC).", "r²SCAN single point, 4 runs (13 atoms): from 12 s (45 k-points, spin-polarised) to 19 s (160 k-points, spin-polarised, light settings) on 4 vCPUs (AMD EPYC), summing to 60 s.", "r²SCAN single point (13 atoms, 500 k-points): 10 s on 16 vCPUs (AMD EPYC).", "r²SCAN relaxation (13 atoms, 180 k-points, 5 steps): 9 s on 16 vCPUs (AMD EPYC).", "r²SCAN single point with band energies (13 atoms, 256 k-points, bands at 228 k-points): 12 s on 16 vCPUs (AMD EPYC).", "Together these used 13 vCPU-minutes."]}}